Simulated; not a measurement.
{"formula": "Ga7AlSb8", "space_group": "F-43m", "property": "point defect", "of": {"defect": "C on Sb's site", "site": ["Sb", "16e", 0.3746, 0.3746, 0.3746]}, "method": {"name": "r²SCAN+rVV10 supercell at one k-point, searched from several starting structures in PBEsol, corrected for its size, and set against HSE06's band edges, with the energies of the states that are stable or nearly so from a larger supercell of 128 atoms", "program": "VASP 6.6.1, with our DFT code for the band edges and the permittivity, and pydefect 0.10.1 for the correction", "known_error": "Twenty-four acceptors' levels were 0.26 eV from measured ones on average, and mostly too deep; formation energies were 0.5 eV off for Schottky and Frenkel pairs, nearly all in halides, and a like calculation of neutral oxygen vacancies was 0.8 eV off; those tests had no larger supercell, with which 21 acceptors' error fell from 0.22 to 0.16 eV."}, "notes": ["Only the nearest neighbours are listed, so longer bonds may be left out. An element's sites are numbered in the order in which the structure lists them.", "The remaining notes are on the crystal's structure and ground state.", "Without spin–orbit coupling, a narrow gap in r²SCAN+rVV10 of a compound of Sb, Te, Hg or Tl can be too wide as well as too narrow.", "With spin–orbit coupling a gap in r²SCAN+rVV10 is usually too narrow, so it needn't be nearer the real one than the gap without."], "caution": "Some of these results are doubtful; see the notes after them.", "structure": {"cell": {"a": 12.222}, "sites": [["Ga", "4a", 0, 0, 0], ["Ga", "24g", 0.0002, 0.25, 0.25], ["Al", "4b", 0.5, 0.5, 0.5], ["Sb", "16e", 0.3746, 0.3746, 0.3746], ["Sb", "16e", 0.875, 0.875, 0.875]], "relaxed_in": "r²SCAN+rVV10", "starting_structure": "an ordered model of a disordered alloy, made by putting other elements into a structure from the Materials Project or the Crystallography Open Database and relaxing it with the learned potential PET-OMat"}, "values": {"host_band_gap_eV": 0.93, "stable_charges": [0, -1], "transition_levels": [{"charges": "0/-1", "above_valence_band_eV": 0.02, "below_conduction_band_eV": 0.91, "kind": "shallow acceptor"}], "formation_energy_with_fermi_level_at_valence_band_top_eV": {"0": 2.47, "-1": 2.49}, "formation_energy_with_fermi_level_in_mid_gap_eV": 2.03, "growth_for_these_energies": {"favours_the_defect": "most", "chemical_potentials_from_elements_at_0_K_eV": {"C": 0.0, "Sb": -0.08}, "in_equilibrium_with": ["elemental C", "solid AlSb from the Materials Project", "solid Al₄C₃ from the Materials Project"]}}, "ground_state": {"method": "r²SCAN+rVV10", "program": "our DFT code", "energy_above_hull_meV_per_atom": 1, "magnetic_order": "none"}, "notes_on_the_results": {"notes": ["Charges from +1 to −1 were calculated, in a supercell of 64 atoms whose images lie 12.2 Å apart. There, at one mean-value k-point, away from Γ, VASP relaxed 26 defect structures with PBEsol, and then, with r²SCAN+rVV10, the best at each charge that the defect held. A relaxation stops, often at its first step in the second functional, once it is predicted to gain under 4 meV more in the first or 8 meV in the second, and that gain is counted. One that runs out of steps may have up to 50 meV left. The size correction (after Kumagai and Oba) uses a static permittivity of 15.6. Each of two sites of Sb had its own search through the charges. The numbers here are for the site Sb1, on which the defect costs least in r²SCAN+rVV10, to within 0.05 eV, at a charge of −1.", "Aligned by the mean electrostatic potential, HSE06's valence-band top lies 0.15 eV below r²SCAN+rVV10's, and its conduction-band bottom 0.22 eV above r²SCAN+rVV10's, whose gap is 0.56 eV with the supercell's settings. These values leave out spin–orbit coupling, which narrows the ground state's gap by 0.21 eV. Unless it is said below, a deep level stays put while those edges move, so its depth changes by that edge's shift.", "With r²SCAN+rVV10, VASP also relaxed the states that are stable or nearly so in a larger supercell, of 128 atoms whose images lie 17.3 Å apart, and corrected them likewise. That changed their energies by −0.05 eV at −1. The results include those changes, while the structures and any other state's energy are the first cell's. Counting from the valence-band top, the first cell alone gave (0/−1) shallow, about 0.019 eV from the valence-band top by a hydrogen-like model.", "The level (0/−1) is shallow: no deeper state of its hole was found by a search that began in PBEsol, and a hydrogen-like model with a calculated band mass of 0.34 free-electron masses binds it by roughly 0.019 eV.", "At a charge of −1, it has 1 Al at 2.02 Å and 3 Ga at 2.08 Å, where Sb had 3 Ga at 2.64 Å and 1 Al at 2.65 Å.", "These energies put the crystal 1 meV per atom above its competing phases of other formulas, which is within the functional's error, so it is taken as level with them, which narrows the chemical potentials' range or fixes them.", "The levels on the other site are only for information, and are from r²SCAN+rVV10's energies in the first supercell, counted from HSE06's valence-band top. On Sb2 it costs 0.35 eV more in mid-gap, and has (0/−1) shallow, about 0.019 eV from the valence-band top by a hydrogen-like model.", "With the Fermi level at the valence-band top, the formation energy is 4.85 eV at a charge of +1. By these runs that charge is never stable, and in a larger cell the defect may not keep it."]}, "run_times": {"this_property": ["Our DFT code, r²SCAN single point, 2 runs (16 atoms): 11 s (3×3×3 k-mesh) and 19 s (5×5×5 k-mesh) on 4 vCPUs (AMD EPYC).", "Our DFT code, r²SCAN single point with band energies (16 atoms, 4×4×4 k-mesh, bands at 32 k-points): 13 s on 16 vCPUs (AMD EPYC).", "Our DFT code, r²SCAN single point with band energies, 3 runs (16 atoms, 4×4×4 k-mesh): from 15 s (bands at 4 k-points) to 25 s (bands at 11 k-points) on 4 vCPUs (AMD EPYC), summing to 61 s.", "Our DFT code, HSE06 single point with band energies (16 atoms, 4×4×4 k-mesh, bands at 1 k-point): 1.8 min on 16 vCPUs (AMD EPYC).", "Our DFT code, r²SCAN DFPT Γ-point phonons, permittivity and Born charges with their ground state (16 atoms, 5×5×5 k-mesh, further k-points of its own for the field's response): 2.7 min on 16 vCPUs (AMD EPYC).", "pydefect, finite-size charge corrections, 25 runs: 2 to 4 s each on 4 vCPUs, summing to 69 s.", "Its runs, timed or not, include those on the perfect crystal, and any on an element, but not those behind its hull of competing phases."]}}